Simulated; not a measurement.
{"formula": "CuBrCl4", "space_group": "C2/c", "property": "effective masses", "method": {"name": "r²SCAN+rVV10 without spin–orbit coupling or phonons, as the bare bands' conductivity masses, averaged over each edge's carriers at 300 K", "program": "The DFT code and BoltzTraP2 26.3.1"}, "notes": ["A carrier's mass is the harmonic mean over directions.", "The distance to the next band is the least at one k-point, among the states within 0.1 eV of the edge.", "The moments are held in their order, which a real crystal may have lost at 300 K. Another order, even of nearly the same energy, can halve or double a heavy mass.", "Values are capped at 50 mₑ. A heavier mass is only rough, and the interpolation's noise can make it far too light.", "The remaining notes are on the crystal's structure and ground state.", "Without a U, the gap in r²SCAN+rVV10 of a compound with moments on an open d shell can be several times too narrow.", "r²SCAN+rVV10 can choose the wrong magnetic order, or give one to a crystal that really has none."], "caution": "Some of these results are doubtful; see the notes after them.", "structure": {"cell": {"a": 7.194, "b": 15.799, "c": 5.93, "beta": 96.48}, "sites": [["Cu", "4e", 0, 0.0523, 0.25], ["Br", "4e", 0, 0.6532, 0.25], ["Cl", "8f", 0.1867, 0.0492, 0.5924], ["Cl", "8f", 0.1782, 0.1627, 0.113]], "relaxed_in": "r²SCAN+rVV10", "starting_structure": "a calculated one from the Alexandria database"}, "values": {"electron_mass_mₑ": 9.0, "electron_masses_by_direction_mₑ": {"at 4° from a": 3.6, "at 4° from the normal to the ab plane": 22, "along b": "over 50"}, "electron_mass_within_layers_mₑ": 6.2, "electron_density_of_states_mass_mₑ": 7.3, "effective_density_of_conduction_states_at_300_K_per_cm3": 5e+20, "distance_to_the_next_conduction_band_of_its_spin_eV": 0.0, "hole_mass_mₑ": 4.2, "hole_masses_by_direction_mₑ": {"at 9° from a": 1.7, "at 9° from the normal to the ab plane": 16, "along b": 17}, "hole_mass_within_layers_mₑ": 3.1, "hole_density_of_states_mass_mₑ": 5.3, "effective_density_of_valence_states_at_300_K_per_cm3": 3.1e+20, "distance_to_the_next_valence_band_of_its_spin_eV": 0.0}, "ground_state": {"method": "r²SCAN+rVV10", "program": "dft", "energy_above_hull_meV_per_atom": 71, "magnetic_order": "antiferromagnetic"}, "notes_on_the_results": {"notes": ["Electrons: 3.62 mₑ at 4° from a, 21.7 at 4° from the normal to the ab plane and 94 along b, with a harmonic mean of 9.00. Within the layers the mass runs from 3.62 mₑ at 4° from a to 21.7 at 4° from the normal to the ab plane, with a harmonic mean of 6.20. Their density-of-states mass, with all bands and valleys, is 7.33 mₑ. At the edge's own wavevector, the next band of its spin lies 0.13 eV higher. Among the states within 0.1 eV of the edge, that vertical distance falls to zero.", "The gap of these bands, 0.53 eV, is well under HSE06's, 1.21, but HSE06 can overstate the gaps of such compounds, so either may be the nearer.", "The real crystal may be a metal, without these band edges.", "The magnetic cell is twice as large as the crystal's primitive cell. That folds the bands, so the next band can be the same one, brought from another wavevector."], "on_the_method": {"known_error": "We have no test on magnets or on bands as narrow as its electrons' and holes', whose masses depend strongly on the functional, and whose real carriers often hop as small polarons."}}, "run_times": {"this_property": ["r²SCAN+rVV10 single point with band energies, 7 runs (24 atoms, 60 k-points, spin-polarised): from 30 s (bands at 33 k-points) to 6.8 min (bands at 259 k-points) on 16 vCPUs, summing to 20 min.", "BoltzTraP2, band interpolation and Boltzmann transport (24 atoms, 26 bands, 474 irreducible k-points): 8 s on 4 vCPUs (AMD EPYC).", "Together these used 5.4 vCPU-hours."]}}